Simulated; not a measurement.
{"formula": "CaCu2O3", "space_group": "Cmmm", "property": "altermagnetism and spin splitting", "method": {"name": "r²SCAN+U (U = 3 eV on Cu)", "program": "dft", "known_error": "Its classing of a given order agreed with a second analysis for all 137 antiferromagnets in our tests, so it is as sure as the calculated order and structure."}, "notes": ["In the calculated order, spins are opposed in half of the Cu–Cu pairs at 2.72 Å and in all at 3.21 Å. The real crystal's pattern can be another.", "The remaining notes are on the crystal's structure and ground state.", "In our tests on ten oxides and oxychlorides of divalent Cu, the gap in r²SCAN with a U missed measured ones by 0.4 eV on average, and was from 1.0 too narrow to 0.4 too wide.", "r²SCAN+U can choose the wrong magnetic order, or give one to a crystal that really has none."], "values": {"is_altermagnet": false, "largest_spin_moment_within_a_sphere_μB": 0.59}, "measured": ["Measured on CaCu2O3 (orthorhombic pseudo-ladder, Pmmn): ordered moment 0.2 μB (single crystal, for Cu, neutron diffraction).", "Measured on CaCu2O3 (Pmmn): ordered moment 0.2 μB (for Cu)."], "structure": {"cell": {"a": 3.879, "b": 11.436, "c": 3.215}, "sites": [["Ca", "2a", 0, 0, 0], ["Cu", "4j", 0, 0.3336, 0.5], ["O", "2c", 0.5, 0, 0.5], ["O", "4j", 0, 0.1656, 0.5]], "relaxed_in": "r²SCAN+U (U = 3 eV on Cu)", "starting_structure": "a calculated one from the Open Quantum Materials Database"}, "ground_state": {"method": "r²SCAN+U", "program": "dft", "energy_above_hull_meV_per_atom": 39, "magnetic_order": "antiferromagnetic"}, "notes_on_the_results": {"notes": ["It isn't an altermagnet, since a translation takes one spin's atoms to the other's, which makes the two spins' bands the same at every k-point. None of the orders that were searched is one.", "The remaining notes are on the crystal's structure and ground state.", "Another structure of this formula, one from the Materials Project in space group Pmmn, lies 9 meV per atom below the crystal."]}}